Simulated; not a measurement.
{"formula": "Li4Yb(BO3)2", "space_group": "Pnnm", "property": "band gap", "method": {"name": "HSE06, without phonons or spin–orbit coupling, but for the values that name the coupling", "program": "dft", "known_error": "In our tests on two compounds of divalent ytterbium, HSE06's gap without spin–orbit coupling was 0.3 and 0.85 eV narrower than the measured one."}, "notes": ["The change that spin–orbit coupling makes to the gap is from HSE06 made self-consistent with it.", "HSE06 puts ytterbium's filled 4f levels too high, so a gap that starts from them is too narrow, and far too narrow with the coupling.", "The remaining notes are on the crystal's structure and ground state.", "r²SCAN binds trivalent Yb too weakly, by about 0.6 eV for each Yb atom beyond its usual error, and divalent YbCl₂ by 0.4, in our tests against measurement."], "caution": "The crystal's structure or ground state is in some doubt; see the notes after the results.", "values": {"band_gap_eV": 1.91, "gap_type": "direct", "valence_top_at": "Γ", "conduction_bottom_at": "Γ", "least_direct_gap_eV": 1.91, "band_gap_with_spin_orbit_eV": 1.31, "least_direct_gap_with_spin_orbit_eV": 1.31}, "structure": {"cell": {"a": 8.085, "b": 9.208, "c": 3.494}, "sites": [["Li", "4g", 0.1681, 0.4521, 0], ["Li", "4g", 0.4862, 0.802, 0], ["Yb", "2a", 0, 0, 0], ["B", "4g", 0.2272, 0.7106, 0], ["O", "4g", 0.0708, 0.6515, 0], ["O", "4g", 0.2543, 0.8592, 0], ["O", "4g", 0.3634, 0.6189, 0]], "relaxed_in": "r²SCAN", "starting_structure": "a guess, made by putting other elements into another crystal's structure, and relaxing or resizing it with learned potentials"}, "ground_state": {"method": "r²SCAN", "program": "dft", "energy_above_hull_meV_per_atom": 19, "band_gap_eV": 0.0, "band_gap_with_spin_orbit_eV": 0.0, "magnetic_order": "none"}, "notes_on_the_results": {"notes": ["The structure was relaxed as a metal's, since r²SCAN leaves it no gap.", "The remaining notes are on the crystal's structure and ground state.", "r²SCAN puts ytterbium's filled 4f states too high, which often closes a gap. In that functional the crystal's electrons nearly fill whole bands, so the real one may well be a semiconductor.", "Spin–orbit coupling takes the ground state's density of states at the Fermi level from 0.12 to 0.00 per eV per atom."]}, "run_times": {"this_property": ["HSE06 single point with band energies, 3 runs (26 atoms): from 2.1 min (20 k-points, bands at 11 k-points) to 5.7 min (72 k-points, bands at 9 k-points) on 16 vCPUs (Intel Xeon), summing to 13 min.", "HSE06+SOC single point with band energies (26 atoms, 63 k-points, bands at 1 k-point): 9.8 min on 32 vCPUs (Intel Xeon).", "Together these used 8.8 vCPU-hours."]}}